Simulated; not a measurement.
{"formula": "CaMnSn", "space_group": "P4/nmm", "property": "dielectric response", "method": {"name": "PBEsol+U (U = 3.9 eV on Mn) perturbation theory, at 0 K", "program": "dft", "known_error": "In our tests of PBEsol on magnetic insulators, nearly all with a U, the electronic permittivity was typically 17% above the measured one (17 crystals, whose mean errors ran from 5 to 40%), and the static one typically 15% off, mostly too high, and at worst by about 43% (19, many measured at room temperature)."}, "notes": ["The values leave out spin–orbit coupling.", "The remaining notes are on the crystal's structure and ground state.", "r²SCAN can choose the wrong magnetic order, or give one to a crystal that really has none."], "caution": "The crystal's structure or ground state is in some doubt; see the notes after the results.", "structure": {"origin_choice": 2, "cell": {"a": 4.507, "c": 7.428}, "sites": [["Ca", "2c", 0.25, 0.25, 0.3267], ["Mn", "2a", 0.75, 0.25, 0], ["Sn", "2c", 0.25, 0.25, 0.7737]], "relaxed_in": "r²SCAN", "starting_structure": "a measured one from the Crystallography Open Database"}, "values": {"static_permittivity": null, "electronic_permittivity": null, "ionic_permittivity": null, "refractive_index": null, "principal_refractive_indices": null, "birefringence": null, "reflectance_below_the_gap": null, "electronic_polarisability_Å3_per_formula_unit": null, "static_permittivity_tensor": null, "electronic_permittivity_tensor": null, "born_charges_e": null, "infrared_active_frequencies_cm-1": null, "permittivity_that_each_adds": null, "other_optical_frequencies_cm-1": null, "highest_polar_longitudinal_frequency_cm-1": null}, "ground_state": {"method": "r²SCAN", "program": "dft", "energy_above_hull_meV_per_atom": 0, "magnetic_order": "antiferromagnetic"}, "notes_on_the_results": {"notes": ["No permittivity is given. In r²SCAN the gap is under 0.3 eV, so the crystal was relaxed again in PBEsol+U, with a U of 3.9 eV on Mn. These results are for that crystal, and the structure that is given is the one from which it began. The new cell is 1.0% larger, and its gap on the k-mesh is 0.04 eV. In PBEsol+U the crystal has no gap, so it screens a steady field completely.", "The remaining notes are on the crystal's structure and ground state.", "Calculated moments can open a gap as narrow as this crystal's in one that is really a metal, as r²SCAN's do in TaSe₂, though a real gap may also be wider."]}, "run_times": {"this_property": ["r²SCAN+U single point, 5 runs (12 atoms, spin-polarised): from 5 s (16 k-points, light settings) to 18 s (128 k-points) on 4 vCPUs (AMD EPYC), summing to 49 s.", "r²SCAN+U search for the lowest filling of the orbitals, 2 runs (12 atoms, 16 k-points, spin-polarised, light settings): 5 to 6 s each on 4 vCPUs (AMD EPYC).", "r²SCAN+U relaxation (12 atoms, 64 k-points, spin-polarised, 5 steps): 17 s on 16 vCPUs (Intel Xeon).", "PBEsol+U single point, 5 runs (12 atoms, spin-polarised): from 5 s (32 k-points) to 23 s (288 k-points) on 4 vCPUs, summing to 50 s.", "PBEsol+U search for the lowest filling of the orbitals, 2 runs (12 atoms, 16 k-points, spin-polarised, light settings): 4 to 5 s each on 4 vCPUs (AMD EPYC).", "PBEsol+U relaxation (12 atoms, 64 k-points, spin-polarised, 6 steps): 19 s on 4 vCPUs (AMD EPYC).", "PBEsol+U relaxation (12 atoms, 144 k-points, spin-polarised, 3 steps): 12 s on 16 vCPUs (AMD EPYC).", "PBEsol+U single point with band energies, 3 runs (12 atoms, 288 k-points, spin-polarised): from 12 s (bands at 19 k-points) to 74 s (bands at 258 k-points) on 16 vCPUs, summing to 2.0 min.", "Together these used 49 vCPU-minutes."]}}